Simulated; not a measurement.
{"formula": "Na4CuTeO6", "space_group": "C2/c", "property": "magnetic ordering temperature, exchange couplings and magnons", "method": {"name": "r²SCAN+U (U = 3 eV on Cu) fit to collinear orders' energies, with a classical Monte Carlo", "program": "The DFT code and UppASD 6.0.2", "known_error": "Our tests had too few crystals with such spins to give its error."}, "notes": ["These values belong to the calculated collinear order, which may well not be the real one, and another order would have others.", "The couplings are from the energies of collinear orders, with the relaxed crystal held. 14 runs were made, in cells of up to 48 atoms. The k-meshes have 16 to 40 points.", "Without a U, this fit gave KCuF₃ five times its measured temperature, so with spins on Cu its temperatures may be far too high.", "The model leaves out anisotropy, which can hold a collinear order against a small gain.", "The Curie–Weiss temperature is much rougher than an ordering temperature, and can have the wrong sign where couplings compete.", "A coupling's neighbours are the number of such pairs that an atom of its first site has, on average.", "With the same couplings, quantum spins S would have mean-field and Curie–Weiss temperatures (S + 1)/S times as large as these classical ones.", "With a U the couplings and magnons may still be too strong. Classical spins order too low, which can hide that in the temperature.", "The values leave out spin–orbit coupling.", "The remaining notes are on the crystal's structure and ground state.", "In our tests on ten oxides and oxychlorides of divalent Cu, the gap in r²SCAN with a U missed measured ones by 0.4 eV on average, and was from 1.0 too narrow to 0.4 too wide.", "r²SCAN+U can choose the wrong magnetic order, or give one to a crystal that really has none."], "caution": "Some of these results are doubtful; see the notes after them.", "structure": {"cell": {"a": 5.651, "b": 9.897, "c": 10.443, "beta": 104.72}, "sites": [["Na", "4e", 0, 0.224, 0.25], ["Na", "4e", 0, 0.5631, 0.25], ["Na", "8f", 0.2427, 0.413, 0.501], ["Cu", "4c", 0.25, 0.25, 0], ["Te", "4e", 0, 0.895, 0.25], ["O", "8f", 0.0744, 0.2464, 0.6299], ["O", "8f", 0.1076, 0.0298, 0.1498], ["O", "8f", 0.1715, 0.3803, 0.1264]], "relaxed_in": "r²SCAN+U (U = 3 eV on Cu)", "starting_structure": "a calculated one from the Open Quantum Materials Database"}, "values": {"curie_temperature_K": null, "mean_field_temperature_K": null, "curie_weiss_temperature_K": -0.28, "model_keeps_the_order": false, "magnon_bandwidth_meV": null, "mean_spins_with_what_they_induce_μB": {"Cu": 1.0}, "chief_couplings": [{"pair": "Cu–Cu", "distance_Å": 5.27, "neighbours": 2, "J_meV": -0.01}, {"pair": "Cu–Cu", "distance_Å": 5.65, "neighbours": 2, "J_meV": 0.01}, {"pair": "Cu–Cu", "distance_Å": 5.7, "neighbours": 2, "J_meV": -0.03}, {"pair": "Cu–Cu", "distance_Å": 5.7, "neighbours": 2, "J_meV": 0.01}, {"pair": "Cu–Cu", "distance_Å": 6.54, "neighbours": 2, "J_meV": -0.05}, {"pair": "Cu–Cu", "distance_Å": 7.19, "neighbours": 4, "J_meV": 0.02}]}, "ground_state": {"method": "r²SCAN+U", "program": "dft", "energy_above_hull_meV_per_atom": 0, "magnetic_order": "ferromagnetic", "kind_of_order_is_decided_in_this_method": false}, "notes_on_the_results": {"notes": ["They are fitted to E = −Σ J e·e over pairs of unit vectors, so a positive J favours parallel spins. There are 6 couplings, out to 7.2 Å, which take in those of longer bonds. The fit misses the energies by 0.00 meV per spin, where those energies span 0.20 meV per spin. One of the orders lies 0.17 meV per spin below the calculated order.", "All of one atom's couplings add up to: Cu −0.07 meV.", "Cooled in UppASD, the model ends in another collinear order, 0.17 meV per spin below this order. In that state the Cu–Cu pairs at 5.70 Å that are parallel in this order have a mean cosine of −1.00, and the Cu–Cu pairs at 6.54 Å that are parallel in this order have a mean cosine of −1.00.", "In a classical Monte Carlo (UppASD) the cooled state orders at 0.77 K, against 1.0 K in mean field. Since that state isn't the collinear order that was calculated, neither of its temperatures is given as a value.", "The remaining notes are on the crystal's structure and ground state.", "The magnetic order is undecided, since the lowest states are too close to rank with confidence.", "The gap depends on the order: in r²SCAN+U and on the same k-points, another state, with opposed spins and no net moment, has a gap that is 0.10 eV wider."]}, "run_times": {"this_property": ["r²SCAN+U single point, 14 runs (spin-polarised): from 14 s (24 atoms, 40 k-points) to 52 s (48 atoms, 16 k-points) on 16 vCPUs (Intel Xeon), summing to 7.4 min.", "UppASD, classical Heisenberg Monte Carlo temperature scan with the model's ground state (2 spins and 14 couplings per cell, supercells of some thousands of spins): 30 s on 16 vCPUs (AMD EPYC).", "Together these used 2.1 vCPU-hours."]}}